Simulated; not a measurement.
{"formula": "AgBiCuO4", "space_group": "Imma", "property": "band gap", "method": {"name": "HSE06, without phonons or spin–orbit coupling", "program": "dft", "known_error": "In our tests on nine magnetic oxides of copper, HSE06's gap was always wider than the measured one, by 1.4 eV on average."}, "notes": ["The least direct gap is taken within one spin.", "Spin–orbit coupling, which is left out, may narrow or close this gap.", "In our tests on 266 insulators with bismuth, it took 0.45 eV off the gap in the median, and up to 1.7.", "HSE06's band edges were sought on its k-mesh, at points where the ground state's bands lie at or near their edges, and where its own levels pointed to a narrower gap. So a place that symmetry doesn't fix is usually taken from those bands, and is only rough.", "HSE06 with spin–orbit coupling isn't set up here for magnets.", "Coordinates of k are in the reciprocal axes of the conventional cell.", "The remaining notes are on the crystal's structure and ground state.", "r²SCAN binds monovalent Cu in oxides too weakly against divalent Cu and the metal, by about 0.1 eV for each Cu atom in our test against measurement. So it makes Cu₂O unstable against CuO and Cu, though the real one is stable.", "Without a U, r²SCAN can turn an insulating oxide or halide with moments into a metal.", "r²SCAN can give a metal moments that are too large, or that the real one lacks, and can choose the wrong order."], "caution": "The crystal's structure or ground state is in some doubt; see the notes after the results.", "values": {"band_gap_eV": 0.34, "gap_type": "between opposite spins", "valence_top_at": "near k = (0.35, 0, 0)", "conduction_bottom_at": "Γ", "least_direct_gap_eV": 0.51, "least_direct_gap_at": "Γ", "band_gap_with_spin_orbit_eV": null, "sizes_of_the_largest_moments_within_atomic_spheres_μB": {"Cu": 0.73, "O": 0.14}}, "structure": {"cell": {"a": 5.751, "b": 6.546, "c": 10.162}, "sites": [["Ag", "4e", 0, 0.25, 0.6838], ["Bi", "4a", 0, 0, 0], ["Cu", "4c", 0.25, 0.25, 0.25], ["O", "8h", 0, 0.0529, 0.2098], ["O", "8i", 0.2406, 0.25, 0.9878]], "relaxed_in": "r²SCAN", "starting_structure": "a calculated one from the Alexandria database"}, "ground_state": {"method": "r²SCAN", "program": "dft", "energy_above_hull_meV_per_atom": 94, "band_gap_eV": 0.0, "band_gap_with_spin_orbit_eV": 0.0, "magnetic_order": "ferromagnetic", "kind_of_order_is_decided_in_this_method": false}, "notes_on_the_results": {"notes": ["The valence top is in the minority spin, and the conduction bottom in the other.", "The remaining notes are on the crystal's structure and ground state.", "The magnetic order is undecided, since the lowest states are too close to rank with confidence."]}, "run_times": {"this_property": ["HSE06 single point with band energies, 3 runs (14 atoms, 75 k-points, spin-polarised): from 57 s to 67 s (both of those: bands at 11 k-points) on 16 vCPUs (AMD EPYC), summing to 3.1 min.", "PBEsol+U single point, 2 runs (14 atoms, 16 k-points, spin-polarised): 7 to 10 s each on 4 vCPUs (AMD EPYC).", "PBEsol+U search for the lowest filling of the orbitals (14 atoms, 16 k-points, spin-polarised, light settings): 35 s on 4 vCPUs (AMD EPYC).", "Together these used 54 vCPU-minutes."]}}